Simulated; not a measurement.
{"formula": "Pb2SeI2", "space_group": "R-3m", "property": "Bader charges", "method": {"name": "r²SCAN+rVV10, with Bader's analysis of the density", "program": "our DFT code", "known_error": "In our tests on over 100 crystals, our DFT code's and VASP's mean charges of an element differed by 0.01 e in the median, and by about 0.3 e at most, in perchlorates, where our DFT code's match a calculation with all the electrons."}, "notes": ["A Bader charge is not an oxidation state: in a salt it's usually smaller, and in an alloy it also counts how the atoms share the space.", "Our own script averages the atoms' charges, and gives any maximum of the density on a bond between two like atoms of a non-metal or metalloid to those atoms.", "The values leave out spin–orbit coupling.", "The remaining notes are on the crystal's structure and ground state.", "Without spin–orbit coupling, the gap in r²SCAN+rVV10 of a compound of Pb, Bi or Po can be far wider than the real one, as it is in PbTe and Bi₂Te₃.", "With spin–orbit coupling a gap in r²SCAN+rVV10 is usually too narrow, so it needn't be nearer the real one than the gap without."], "values": {"mean_charges_e": {"Pb": 0.97, "Se": -0.98, "I": -0.48}, "mean_basin_volumes_Å3": {"Pb": 26.2, "Se": 33.2, "I": 48.1}}, "structure": {"cell": {"a": 4.444, "c": 31.991}, "sites": [["Pb", "6c", 0, 0, 0.3872], ["Se", "3a", 0, 0, 0], ["I", "6c", 0, 0, 0.2185]], "relaxed_in": "r²SCAN+rVV10", "starting_structure": "a calculated one, made by putting other elements into a structure from the Materials Project or the Crystallography Open Database and relaxing it with the learned potential PET-OMat"}, "ground_state": {"method": "r²SCAN+rVV10", "program": "our DFT code", "energy_above_hull_meV_per_atom": 8, "magnetic_order": "none"}, "run_times": {"this_property": ["Our DFT code, r²SCAN+rVV10 single point with Bader charges (5 atoms, 338 k-points): 33 s on 4 vCPUs (Intel Xeon)."]}}